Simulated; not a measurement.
{"formula": "CrTi2(PO4)3", "space_group": "C2/c", "property": "band gap and magnetic moments under pressure", "method": {"name": "r²SCAN+U (U = 1 eV on Cr and 1.4 eV on Ti), from cells of slightly less and more volume with the shape and atoms relaxed, at 0 K", "program": "dft", "known_error": "In our tests of r²SCAN on nine mostly stiff crystals without moments, the gap's dE/d ln V was on average 1.0 eV from the measured one and its dE/dP 7 meV per GPa, though a soft crystal's error per GPa can be many times that, and those tests say nothing of a magnet's slopes."}, "notes": ["The remaining notes are on the crystal's structure and ground state.", "In our tests on oxides, the gap in r²SCAN with a U missed measured ones by 0.5 eV on average, and was about as often too wide as too narrow.", "r²SCAN+U can choose the wrong magnetic order, or give one to a crystal that really has none.", "With a U, an order of the d orbitals can distort a crystal far more than it really does."], "caution": "Some of these results are doubtful; see the notes after them.", "values": {"gap_slope_with_pressure_meV_per_GPa": -2.4, "gap_slope_with_log_volume_eV": 0.33, "least_direct_gap_slope_with_log_volume_eV": 0.33, "log_moment_slope_with_log_volume": 0.25, "hydrostatic_bulk_modulus_GPa": 138}, "structure": {"cell": {"a": 14.885, "b": 8.639, "c": 8.415, "beta": 124.34}, "sites": [["Cr", "4c", 0.25, 0.25, 0], ["Ti", "8f", 0.1053, 0.2494, 0.5676], ["P", "4e", 0, 0.5435, 0.25], ["P", "8f", 0.1451, 0.1076, 0.2402], ["O", "8f", 0.0353, 0.1553, 0.0627], ["O", "8f", 0.0578, 0.443, 0.4304], ["O", "8f", 0.0889, 0.3511, 0.7672], ["O", "8f", 0.1569, 0.1622, 0.4232], ["O", "8f", 0.1602, 0.0686, 0.756], ["O", "8f", 0.2333, 0.1821, 0.2204]], "relaxed_in": "r²SCAN+U (U = 1 eV on Cr and 1.4 eV on Ti)", "starting_structure": "a calculated one from the Materials Project"}, "ground_state": {"method": "r²SCAN+U", "program": "dft", "energy_above_hull_meV_per_atom": 40, "band_gap_eV": 0.26, "magnetic_order": "antiferromagnetic", "kind_of_order_is_decided_in_this_method": false}, "notes_on_the_results": {"notes": ["With 1% less and more volume (steps of 0.01 in ln V), and the shape and atoms relaxed, in the same magnetic order, the pressure changes by +1.41 and −1.35 GPa, which is a bulk modulus of 138 GPa. Each 1% of volume changes a by 0.26%, b by 0.29% and c by 0.33%, and the angles too.", "The r²SCAN+U gap changes by −3 meV when squeezed and by +3 meV when stretched, so dE/d ln V is 0.33 eV and dE/dP is −2.4 meV per GPa.", "The gap stays direct, so the least direct gap has nearly the same slope.", "The integral of the spin density's size, which is 0.29 μB per atom, changes by −0.25% when squeezed and by +0.25% when stretched, so d ln m/d ln V is 0.25.", "Its elastic constants didn't settle whether the structure is mechanically stable, and these results are for it with its symmetry kept.", "A slope of under 1 eV in the volume is within the method's error, so even its sign is unsure.", "The remaining notes are on the crystal's structure and ground state.", "The crystal's relaxation began in space group R-3c with 36 atoms in the primitive cell, and didn't keep that symmetry.", "The magnetic order is undecided, since the lowest states are too close to rank with confidence."]}, "run_times": {"this_property": ["r²SCAN+U relaxation in a fixed cell, 7 runs (72 atoms, 54 k-points, spin-polarised): from 86 s (2 steps) to 3.9 min (7 steps) on 16 vCPUs (AMD EPYC), summing to 20 min.", "r²SCAN+U single point with band energies, 3 runs (72 atoms, 54 k-points, bands at 79 k-points, spin-polarised): 2.5 to 3.7 min each on 16 vCPUs (AMD EPYC), summing to 9.8 min.", "Together these used 8.0 vCPU-hours."]}}